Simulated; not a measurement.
{"formula": "BaHo2ZnO5", "space_group": "Pnma", "property": "relaxed structure and ground state", "method": {"name": "RPBE", "program": "our DFT code", "in_general": "The crystal is relaxed with density functional theory in our DFT code, a plane-wave PAW code, using RPBE, a GGA functional, with spin. DFT starts from a learned potential's guess (PET-MAD or PET-OMat) where that lies near the starting structure, and from the starting structure too where the guess goes far. A few collinear magnetic orders are tried wherever a moment survives, and the relaxation keeps the starting symmetry unless such an order lowers it. All this is at 0 K, for perfectly ordered crystals, without zero-point energy, spin–orbit coupling, a Hubbard U or long-range dispersion forces.", "caveats": ["Holding 4f in the core can leave false steps in formation energy against La and Lu, which keep it in the valence. We haven't measured them in RPBE. A frozen 4f shell overstates the lanthanides' contraction. In our r²SCAN tests against measured cells, insulators' volumes were typically 2% too large with Pr or Nd and 1 to 2% too small with Dy to Tm, against 0.5% too large with Y, La or Lu.", "Our PAW files hold the 4f electrons of Ho in the core, as those of a trivalent ion, so its 4f moments and levels are left out unless a method treats that shell by name."]}, "notes": ["Ho is calculated as trivalent, with its 4f electrons held in the core, so their moment and levels are left out. Its PAW file is pslibrary's, regenerated by Quantum ESPRESSO 7.5's atomic code with an added f projector that was set by agreement with VASP.", "Holding 4f in the core can leave false steps in formation energy against La and Lu, which keep it in the valence. We haven't measured them in RPBE. A frozen 4f shell overstates the lanthanides' contraction. In our r²SCAN tests against measured cells, insulators' volumes were typically 2% too large with Pr or Nd and 1 to 2% too small with Dy to Tm, against 0.5% too large with Y, La or Lu."], "structure": {"cell": {"a": 12.489, "b": 5.781, "c": 7.195}, "sites": [["Ba", "4c", 0.1023, 0.25, 0.0772], ["Ho", "4c", 0.2083, 0.25, 0.6172], ["Ho", "4c", 0.4257, 0.25, 0.8995], ["Zn", "4c", 0.3508, 0.25, 0.3081], ["O", "4c", 0.4003, 0.25, 0.5746], ["O", "8d", 0.0668, 0.5009, 0.6605], ["O", "8d", 0.2246, 0, 0.3574]], "relaxed_in": "RPBE", "starting_structure": "a measured one from the Crystallography Open Database", "before_relaxation": {"space_group": "Pnma", "cell": {"a": 12.348, "b": 5.714, "c": 7.074}, "sites": [["Ba", "4c", 0.0997, 0.25, 0.0765], ["Ho", "4c", 0.208, 0.25, 0.6201], ["Ho", "4c", 0.4256, 0.25, 0.8995], ["Zn", "4c", 0.3504, 0.25, 0.3099], ["O", "4c", 0.4029, 0.25, 0.577], ["O", "8d", 0.0719, 0.503, 0.6618], ["O", "8d", 0.2218, 0.004, 0.3447]]}}, "values": {"volume_Å3_per_atom": 14.43, "density_g_per_cm3": 7.83, "formation_energy_eV_per_atom": -2.698, "band_gap_eV": 3.09, "least_direct_gap_eV": 3.09, "magnetic_order_without_4f_moments": "none"}, "measured": ["Measured at an unlisted temperature: a = 12.348 Å, b = 5.714 Å and c = 7.074 Å (Nakamura et al., Journal of the Ceramic Society of Japan 126, 292, 2018; COD 1549363). The relaxed volume is 4.1% larger. In the measured cell, the relaxed fractional coordinates put every atom within 0.10 Å of its measured place."], "notes_on_the_results": {"notes": ["Relaxed BaHo₂ZnO₅: space group Pnma, 36 atoms in the primitive cell, 14.43 Å³ per atom, 7.83 g/cm³", "Neighbours: Ba has 11 O at 2.75 to 3.36 Å and 1 Zn at 3.25 Å. Ho1 and Ho2 have 7 O at 2.31 to 2.42 Å and 1 Zn at 2.85 to 3.08 Å. Zn has 5 O (1 at 2.01, 2 at 2.06 and 2 at 2.17 Å) and 2 Ho at 2.85 and 3.08 Å [ZnO₅ square pyramid]. O1 has 1 Zn at 2.01 Å, 2 Ho at 2.36 and 2.42 Å and 3 Ba (1 at 2.75 and 2 at 2.89 Å). O2 and O3 have 1 Zn at 2.06 to 2.17 Å, 3 Ho at 2.31 to 2.40 Å and 2 Ba at 2.91 to 3.36 Å. The shortest Ho–Ho distance is 3.39 Å and Ba–Ho 3.56 Å.", "Formation energy: −2.698 eV per atom, from bcc Ba (space group Im-3m), hcp Ho (space group P6_3/mmc), hcp Zn (space group P6_3/mmc) and O₂ molecules.", "Magnetism: no moments survive from a start with parallel spins. Ho's 4f moment is left out, since its 4f electrons are held in the core.", "Band gap (RPBE): 3.09 eV, direct, at Γ."]}, "run_times": {"this_calculation": ["The learned potential PET-OMat, first guess at the structure, which DFT may not use (36 atoms): 9 s on 4 vCPUs (AMD EPYC).", "Our DFT code, RPBE single point, 2 runs (36 atoms): 48 s (80 k-points) and 70 s (24 k-points, spin-polarised) on 4 vCPUs (AMD EPYC).", "Our DFT code, RPBE relaxation (36 atoms, 24 k-points, 7 steps): 34 s on 16 vCPUs (AMD EPYC).", "Our DFT code, RPBE single point with band energies (36 atoms, 16 k-points, bands at 58 k-points): 30 s on 16 vCPUs (AMD EPYC).", "Our DFT code, RPBE single point with band energies, 2 runs (36 atoms, 16 k-points): 33 s (bands at 12 k-points) and 40 s (bands at 15 k-points) on 4 vCPUs (AMD EPYC).", "Together these used 30 vCPU-minutes."]}}